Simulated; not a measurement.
{"formula": "SrMg2ZnGa", "space_group": "I4mm", "property": "optical response and colour of a metal", "method": {"name": "r²SCAN", "program": "dft", "known_error": "In our tests on 21 metals, its reflectance near 633 nm missed the measured one by 4 percentage points in the median, but by 19 to 28 in copper, TiN and AuAl₂, and in an earlier test by 38 in VN."}, "notes": ["The spectrum is that of independent particles, without local fields or spin–orbit coupling. The free electrons' damping isn't calculated, but taken as 0.1 eV. The transitions between bands are smeared by 0.1 eV, and their lifetimes, which would smooth peaks and dips, are left out.", "A reflectance is a flat surface's at normal incidence, and the colour is that of its mirror reflection in daylight. They and ε are means over polarisations. The film is free-standing and has that mean ε, and the sunlight is AM1.5G. The sphere is far smaller than the wavelength, and a value for a range is a mean over photon energy. The dip is the lowest clear local minimum from 390 to 750 nm, and its place is only rough.", "The lowest plasmon is taken as the first energy at which ε₁ rises through zero with an ε₂ under 2, or under 5 if that zero is sharp. The strongest peak of energy loss can lie far higher. Over 8 eV ε₁ often grazes zero, so the plasmon can be many eV wide, and another zero could have counted. Its energy hasn't been tested against measurement."], "structure": {"cell": {"a": 4.543, "c": 11.67}, "sites": [["Sr", "2a", 0, 0, 0], ["Mg", "4b", 0, 0.5, 0.2465], ["Zn", "2a", 0, 0, 0.3915], ["Ga", "2a", 0, 0, 0.6062]], "relaxed_in": "r²SCAN", "starting_structure": "a calculated one from the Open Quantum Materials Database"}, "values": {"unscreened_plasma_energy_of_free_electrons_eV": 5.47, "least_unscreened_plasma_energy_over_polarisations_eV": 4.96, "polarisation_of_plasmon_and_onset": "along c", "lowest_plasmon_eV": 11.17, "interband_onset_eV": null, "reflectance_percent": {"450 nm": 56, "550 nm": 67, "633 nm": 69, "650 nm": 70}, "permittivity_at_633_nm": {"ε1": -13, "ε2": 17}, "dip_in_reflectance": {"wavelength_nm": 410, "reflectance_percent": 49}, "interband_ε2": {"0.5 eV": 33, "0.75 eV": 19, "1 eV": 19, "1.25 eV": 18, "1.5 eV": 19, "2 eV": 16, "3 eV": 8.1, "5 eV": 3.3}, "plasmonic_quality_−ε1/ε2_at_633_nm": 0.75, "colour_CIELAB": {"L*": 85, "a*": -2, "b*": 9, "C*": 9}, "sunlight_absorbed_by_an_opaque_piece_percent": 34, "daylight_through_a_10_nm_film_percent": 30, "width_of_hyperbolic_range_eV": 0.0, "absorption_of_a_small_sphere_in_water_um2_per_um3": {"400 to 700 nm": 23, "700 to 1350 nm": 5.4}, "mean_interband_ε2_from_800_to_2500_nm": 20}, "ground_state": {"method": "r²SCAN", "program": "dft", "energy_above_hull_meV_per_atom": 9, "magnetic_order": "none"}, "notes_on_the_results": {"notes": ["The free electrons' plasma energy is 5.47 eV (5.0 across c and 6.4 along c). The plasmon is given for light polarised along c, where the crystal conducts best. With the transitions between bands, the lowest plasmon lies at 11.17 eV, where that polarisation's ε₁ rises through zero and ε₂, with the free electrons' part, is 0.23.", "Up to 8 eV, the mean ε₂ of the transitions between bands has a local peak of 27 at 1.7 eV. For light polarised along c, the ε₂ of the transitions between bands is already over 1 at 0.3 eV, the lowest energy that is looked at, so no onset is given. A clear window, in which it stays under 1 just above the plasmon, is looked for only where the plasmon lies under 5 eV.", "At 633 nm, depending on the polarisation, it reflects 68% across c and 71% along c, a contrast of 3 points.", "Between 0.5 and 5 eV, a small sphere of it in water absorbs with its most prominent peak at 2.88 eV, where its cross-section for each volume is 41 μm² per μm³ and ε is −3.2 + 6.2i for the polarisation that absorbs most. By 5 eV that cross-section has risen further, to 171. The sphere's plasmon needs ε₁ near −3.5 and a small ε₂.", "From 1.17 eV to 1.42 eV, ε₁ is negative for one polarisation and positive for another, and that is the widest of several such stretches. But to count as hyperbolic it has to be larger in size than ε₂ in both, and no such range is 0.05 eV wide. Within that stretch it comes nearest at 1.28 eV, where ε is 4.6 + 23i across c and −29 + 17i along c."]}, "run_times": {"this_property": ["r²SCAN single point with independent-particle optics (5 atoms, 512 k-points, 69 bands, k·p interpolation between the k-points): 53 s on 4 vCPUs (AMD EPYC)."]}}